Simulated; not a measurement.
{"material": "amorphous La₀.₉Sn₀.₁O₁.₅₅ on GaN", "family": "amorphous insulators on GaN and silicon carbide", "design": {"channel": "GaN", "host": "La", "guest": "Sn", "share": 0.1, "nitrogen": 0}, "what": "one cell of amorphous La₀.₉Sn₀.₁O₁.₅₅", "formula": "La32Sn4O56", "method": "Quenched from the melt with the learned potential PET-MAD, which also gave the vibrations, and relaxed with its cell in r²SCAN (our DFT code). The gap with vibrations is from one snapshot, so its difference from the gap at rest is noisy. A gap is at Γ. It passes over one filled level for every 20 anions, and up to as many empty ones that are spread over fewer than ten atoms. The optical permittivity is from r²SCAN in VASP.", "check_against_measurements": {"summary": "Barriers for holes were compared with 18 photoemission values from three groups, mostly of simple oxides on GaN. A change of insulator within one group's values was 0.63 eV off, against 1.03 eV for predicting no change, but among the metal oxides alone it was hardly better than predicting no change. Barriers for electrons failed the same check (1.6 eV off, no better than no change), and oxynitrides, the interface's own dipole and the other properties are unchecked.", "properties": {"barrier for holes": {"bar": "missed, with an error in a change of 0.63 eV, where 0.5 was allowed and predicting no change gives 1.03", "least_change_taken_as_resolved": "0.65 eV"}}, "failed": {"barrier for electrons": "an error in a change of 1.63 eV, against a bar of 0.50 and 1.60 for predicting no change"}}, "known_limit": "Against 12 measured cases on GaN and SiC, ten of this method's conduction edges were within about 0.8 eV, as often high as low. MgO's was about 3 eV too low, and that of an oxide of Al and Ti 1.5 eV too high. So a change in the barrier for electrons between insulators was no better than predicting none.", "caveats": ["By our own rule, a cell is partly crystallised if its cations' strongest Bragg peak is over half a perfect crystal's. Glassy ones have 0.15 to 0.4 of it, and some lie between.", "The hybrid's gaps of these glasses can miss those of real films by about 2 eV either way. Silica's is 9.9 eV against a measured 8.9 (Afanas'ev and Stesmans, 2000), and MgO's barriers on GaN are 2.3 eV for holes and 0.1 for electrons, against a measured 1.2 and 2.8 (Supardan and colleagues, 2019)."], "quench_ps": 13.8, "partly_crystallised": false, "density_g_cm3": 5.97, "optical_permittivity_zz": 4.023, "gap_ev": {"r2scan": 3.561, "hse06": 4.547, "dielectric_dependent_pbe0": 5.271, "dielectric_dependent_pbe0_with_vibrations": 5.16}, "cations": {"La": {"anions_around": 6.219, "median_bond_angstrom": 2.453}, "Sn": {"anions_around": 5.5, "median_bond_angstrom": 2.07}}, "largest_force_left_ev_angstrom": 0.044, "structure_from_learned_potential": {"lattice_angstrom": [[11.69, 0.0, 0.0], [0.0, 11.69, 0.0], [0.0, 0.0, 11.69]], "sites_fractional": [["La", 0.6255, 0.7324, 0.1858], ["La", 0.0661, 0.6732, 0.1137], ["O", 0.3966, 0.1363, 0.8189], ["O", 0.7464, 0.5406, 0.3085], ["La", 0.7491, 0.6142, 0.486], ["O", 0.0037, 0.6273, 0.2981], ["La", 0.6984, 0.2219, 0.9429], ["O", 0.5793, 0.0976, 0.3643], ["La", 0.5162, 0.9655, 0.9674], ["La", 0.5889, 0.9116, 0.4416], ["O", 0.6824, 0.3948, 0.0341], ["O", 0.5642, 0.3517, 0.809], ["La", 0.5928, 0.5395, 0.9187], ["Sn", 0.1385, 0.0295, 0.2442], ["O", 0.0356, 0.3953, 0.8605], ["O", 0.7768, 0.8051, 0.7417], ["O", 0.5063, 0.5811, 0.2446], ["La", 0.8732, 0.0202, 0.1125], ["O", 0.265, 0.6603, 0.2508], ["O", 0.2236, 0.0341, 0.652], ["Sn", 0.3065, 0.8297, 0.2095], ["O", 0.4237, 0.3354, 0.2858], ["O", 0.1369, 0.2465, 0.6074], ["O", 0.3702, 0.246, 0.6009], ["O", 0.8113, 0.4184, 0.5529], ["O", 0.8738, 0.1991, 0.0205], ["O", 0.435, 0.8402, 0.3311], ["O", 0.9204, 0.8214, 0.1396], ["Sn", 0.6964, 0.3869, 0.6831], ["O", 0.2026, 0.8157, 0.0609], ["La", 0.115, 0.6016, 0.4701], ["La", 0.3996, 0.2865, 0.9491], ["La", 0.4341, 0.1438, 0.2426], ["La", 0.0659, 0.0682, 0.5247], ["La", 0.7456, 0.1917, 0.4543], ["La", 0.5213, 0.1105, 0.6652], ["O", 0.7719, 0.2976, 0.2927], ["O", 0.9307, 0.9457, 0.9092], ["O", 0.4823, 0.9118, 0.6228], ["La", 0.3508, 0.7148, 0.9479], ["O", 0.5728, 0.7034, 0.5127], ["La", 0.8744, 0.4718, 0.9662], ["La", 0.9729, 0.7387, 0.7089], ["O", 0.2519, 0.7338, 0.5196], ["O", 0.7338, 0.7997, 0.3492], ["O", 0.0731, 0.4059, 0.4296], ["O", 0.2102, 0.5721, 0.0137], ["O", 0.3029, 0.0045, 0.1771], ["O", 0.3547, 0.8916, 0.8672], ["La", 0.9331, 0.8184, 0.3434], ["La", 0.1677, 0.5361, 0.8242], ["O", 0.0755, 0.064, 0.0899], ["O", 0.1571, 0.7617, 0.8014], ["O", 0.3167, 0.4906, 0.5035], ["O", 0.6123, 0.2827, 0.5801], ["O", 0.9939, 0.4432, 0.1141], ["O", 0.5783, 0.7511, 0.9066], ["O", 0.6931, 0.9208, 0.0698], ["O", 0.446, 0.8097, 0.1], ["La", 0.8, 0.7887, 0.9513], ["O", 0.4034, 0.6194, 0.7655], ["O", 0.8101, 0.344, 0.8], ["La", 0.139, 0.9499, 0.9208], ["La", 0.3208, 0.4822, 0.1674], ["Sn", 0.2535, 0.1908, 0.7265], ["O", 0.1507, 0.8672, 0.2966], ["O", 0.972, 0.0289, 0.3158], ["O", 0.9871, 0.9229, 0.6289], ["O", 0.9269, 0.6992, 0.5135], ["O", 0.2614, 0.3003, 0.0871], ["La", 0.0782, 0.2616, 0.0115], ["O", 0.1546, 0.1509, 0.8637], ["La", 0.2542, 0.3111, 0.4442], ["O", 0.728, 0.6242, 0.0471], ["La", 0.2893, 0.852, 0.669], ["O", 0.5247, 0.1588, 0.0585], ["O", 0.288, 0.3646, 0.7897], ["O", 0.6466, 0.0596, 0.8255], ["O", 0.6447, 0.5492, 0.6954], ["La", 0.4267, 0.4426, 0.6649], ["La", 0.6199, 0.4119, 0.2262], ["La", 0.5789, 0.7549, 0.7105], ["La", 0.4056, 0.6543, 0.4146], ["O", 0.0566, 0.5501, 0.6592], ["La", 0.829, 0.0101, 0.721], ["O", 0.904, 0.1652, 0.5909], ["O", 0.4384, 0.4849, 0.0129], ["O", 0.2033, 0.1388, 0.3569], ["O", 0.9514, 0.6458, 0.9136], ["La", 0.9797, 0.3559, 0.6563], ["O", 0.6971, 0.0277, 0.572], ["La", 0.9224, 0.4326, 0.297]]}, "structure_after_r2scan": {"lattice_angstrom": [[11.736, -0.127, -0.065], [-0.127, 11.893, 0.174], [-0.065, 0.174, 11.593]], "sites_fractional": [["La", 0.6312, 0.7274, 0.1896], ["La", 0.0748, 0.6807, 0.1114], ["O", 0.3874, 0.1264, 0.8225], ["O", 0.738, 0.5504, 0.3168], ["La", 0.743, 0.6179, 0.4964], ["O", 0.0095, 0.6308, 0.2965], ["La", 0.6983, 0.2233, 0.9503], ["O", 0.5826, 0.1024, 0.3602], ["La", 0.5246, 0.9677, 0.9718], ["La", 0.5938, 0.9167, 0.4357], ["O", 0.6962, 0.3941, 0.0321], ["O", 0.5623, 0.3451, 0.8133], ["La", 0.5867, 0.5334, 0.9184], ["Sn", 0.1446, 0.0243, 0.2447], ["O", 0.0363, 0.3931, 0.8628], ["O", 0.774, 0.8061, 0.7398], ["O", 0.5026, 0.584, 0.247], ["La", 0.8766, 0.0115, 0.113], ["O", 0.2679, 0.6652, 0.243], ["O", 0.1983, 0.0344, 0.672], ["Sn", 0.3119, 0.833, 0.2017], ["O", 0.4181, 0.3353, 0.2919], ["O", 0.1317, 0.248, 0.6086], ["O", 0.3637, 0.2401, 0.5999], ["O", 0.8081, 0.4216, 0.5593], ["O", 0.8738, 0.1887, 0.0267], ["O", 0.442, 0.8397, 0.3227], ["O", 0.9241, 0.8163, 0.136], ["Sn", 0.6937, 0.3856, 0.6887], ["O", 0.2096, 0.8268, 0.049], ["La", 0.1174, 0.5967, 0.4734], ["La", 0.3898, 0.2753, 0.9549], ["La", 0.4326, 0.1497, 0.248], ["La", 0.0534, 0.0757, 0.5227], ["La", 0.7347, 0.204, 0.4582], ["La", 0.5173, 0.1092, 0.669], ["O", 0.7642, 0.3112, 0.2963], ["O", 0.9311, 0.9466, 0.9033], ["O", 0.4739, 0.9272, 0.5961], ["La", 0.3487, 0.7246, 0.9357], ["O", 0.5685, 0.7096, 0.5196], ["La", 0.8768, 0.4766, 0.9636], ["La", 0.9784, 0.7415, 0.7087], ["O", 0.2534, 0.729, 0.5236], ["O", 0.7378, 0.8028, 0.3503], ["O", 0.0698, 0.4064, 0.4267], ["O", 0.2175, 0.5766, 0.0098], ["O", 0.3076, 0.0068, 0.1785], ["O", 0.4158, 0.8705, 0.8211], ["La", 0.9377, 0.812, 0.345], ["La", 0.1795, 0.524, 0.8236], ["O", 0.078, 0.0617, 0.0902], ["O", 0.1684, 0.7816, 0.7982], ["O", 0.3146, 0.4891, 0.4993], ["O", 0.6041, 0.2879, 0.5842], ["O", 0.9916, 0.4435, 0.1156], ["O", 0.5884, 0.7337, 0.9087], ["O", 0.6964, 0.9171, 0.066], ["O", 0.4467, 0.8132, 0.0901], ["La", 0.7985, 0.7809, 0.9519], ["O", 0.4008, 0.5887, 0.7867], ["O", 0.8103, 0.3403, 0.8031], ["La", 0.1265, 0.9619, 0.9092], ["La", 0.3196, 0.4818, 0.1685], ["Sn", 0.2482, 0.1903, 0.728], ["O", 0.1571, 0.862, 0.2892], ["O", 0.9805, 0.0184, 0.3169], ["O", 0.9772, 0.923, 0.6188], ["O", 0.9287, 0.6928, 0.5164], ["O", 0.2542, 0.3033, 0.0921], ["La", 0.071, 0.2617, 0.0193], ["O", 0.1538, 0.1605, 0.8717], ["La", 0.2489, 0.3115, 0.4412], ["O", 0.7301, 0.6172, 0.0558], ["La", 0.288, 0.867, 0.6517], ["O", 0.5237, 0.1574, 0.06], ["O", 0.2881, 0.3571, 0.7871], ["O", 0.6478, 0.0606, 0.8267], ["O", 0.6409, 0.5438, 0.6969], ["La", 0.4282, 0.4353, 0.6623], ["La", 0.6154, 0.4219, 0.2185], ["La", 0.5714, 0.7708, 0.7157], ["La", 0.4044, 0.6596, 0.4133], ["O", 0.06, 0.5503, 0.6645], ["La", 0.8235, 0.0081, 0.7189], ["O", 0.8984, 0.1691, 0.5905], ["O", 0.4557, 0.453, 0.0377], ["O", 0.2049, 0.1334, 0.3588], ["O", 0.951, 0.6543, 0.9107], ["La", 0.9778, 0.3557, 0.6602], ["O", 0.6903, 0.0335, 0.5732], ["La", 0.9148, 0.4456, 0.2981]]}, "run_times": ["r²SCAN and HSE06 on the channel's crystal in our DFT code (4 atoms): 11 s on 16 vCPUs (Intel Xeon).", "melt, quench and vibrations of the glass with PET-MAD, 6 runs (92 atoms): 1,355 to 1,589 s each on 4 vCPUs (AMD EPYC).", "r²SCAN relaxation of the glass in our DFT code, 6 runs (92 atoms): 239 to 1,456 s each on 16 vCPUs (Intel Xeon).", "levels of the glass in our DFT code, once with HSE06 and twice with dielectric-dependent PBE0, 6 runs (92 atoms): 382 to 1,175 s each on 16 vCPUs (Intel Xeon).", "melt and quench of the insulator on the channel with PET-MAD, 10 runs (274 atoms): 1,127 to 1,970 s each on 16 vCPUs (AMD EPYC).", "r²SCAN relaxation of the stack in our DFT code, 10 runs (364 atoms): 390 to 1,751 s each on 16 vCPUs (Intel Xeon)."]}